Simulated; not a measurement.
{"fragment": "HF", "formula": "HF", "covered_by": "F*, 20 in the cell, or 14.8 a nm²", "face": "Mo₃Si(110)", "about": "Part of a network of reactions for the thermal atomic layer deposition of Mo3Si on itself. The slab was cut from the crystal at rev-vdW-DF2's lattice (a = 4.891 Å), and is 6.7 Å thick, with its lowest 44% of atoms held and Si outermost. In rev-vdW-DF2 it had the lowest surface energy of 15 endings of 5 low-index faces that aren't polar, each in its smallest cell, at chemical potentials midway between those of the film's equilibria with its two neighbouring solids. In rev-vdW-DF2's tests of this slab with Cl, CO and an adatom, a finer k-mesh than the energies' moved an energy of adsorption by up to 0.008 eV (0.5%), a wider cell (where the site was the same) by 0.005 eV (0.3%), and more held layers by 0.05 eV (3.1%), where the percentages are of those energies' mean size.", "method": "Plane-wave PAW DFT in our DFT code. rev-vdW-DF2 made the structures and vibrations, from starts that learned potentials proposed, and r²SCAN+rVV10, optB88-vdW and RPBE are single points on those structures. optB88-vdW is close kin to rev-vdW-DF2, so their agreement shows little. RPBE has no dispersion, so it binds large fragments too weakly, to the slab and to each other. A star marks what is adsorbed. Energies are electronic, with no zero-point energy unless they say so. PET-MAD ran with D3 dispersion. The slab is Mo48Si24, with its lowest 32 atoms held, in a cell of 1.35 nm² by 22.5 Å, with a dipole correction. Its k-mesh is 2×2 shifted for structures and 3×3 shifted for energies, which are extrapolated from a Gaussian smearing of 0.2 eV. Each energy had a search for lower electronic states. rev-vdW-DF2's also tested for a magnet, and the other methods have spin only where it found one. In a bond or a structure the slab's atoms are marked (s) and the layer's (l), and z is from the slab's highest atom under the layer alone. Atoms count as bonded within 1.22 times the sum of their covalent radii plus 0.1 Å, and hollows of different stacking aren't told apart. Wavenumbers are with the slab held still, so by the reduced mass the stretch of a bond to one of its atoms is too low, by up to about half where that atom is much the lighter. The layer is held still too, so the stretch of a heavy atom's bond to one of its light atoms can be several times too low. The layer's copies are spectators, and whatever the equation names is added to them. Every structure has that same count, which stay whole on the slab but are arranged anew, and its energy is taken against the layer alone, as its own search arranged it, which needn't be the lowest way. What is added can squeeze the spectators into the rest of a small cell, which can cost more than on a wide face at this coverage. Only a metal atom that is added, bare or in a complex, may bond to spectators, and not if one of its ligands is their like. Any other bond to one counts as another species, and so as another step. Whether such a layer would form, or last at a process's temperature, isn't tested here.", "the_layer_alone_in_rev-vdW-DF2": {"copies_by_their_bonds": {"F to 1 Mo and 1 Si": 13, "F to 1 Si": 7}, "it_rebuilds_the_face": "It moves atoms of the slab by up to about 1.2 Å."}, "known_errors": ["Against 9 binding energies of H, O and small molecules on Ru, Rh and Ir, derived from measurements, the mean absolute error was 0.33 eV (29% of the mean size) in rev-vdW-DF2, 0.49 (43%) in r²SCAN+rVV10, 0.33 (29%) in optB88-vdW and 0.29 (25%) in RPBE. In rev-vdW-DF2, all of them were too strong. RPBE's error is mostly that of NH₃ and two alkanes, which it binds too weakly or not at all. In rev-vdW-DF2, 7 differences between them of over 0.2 eV (0.61 on average) were 25% off, and 100% had the right sign. So rev-vdW-DF2 missed our pass mark (0.2 eV and 25%, with differences under 50% off and 85% right in sign). Trends between faces are barely tested. No measured case had a halogen, a precursor or a large ligand, or was on Mo or a compound.", "That check is of clean faces. Among spectators only two values were checked, water's binding among O on Ru and CO's barrier to burning among O on Rh (with 0.44 of a layer, against the measured 0.5), and the mean absolute error was 0.18 eV (20% of the mean size) in rev-vdW-DF2, 0.33 (37%) in r²SCAN+rVV10, 0.18 (21%) in optB88-vdW and 0.27 (30%) in RPBE. These are too few for a pass.", "A lower arrangement may exist. A fragment that is no step's reactant has seldom had such a start.", "Of 161 random states and tops on covered faces, a search twice as long from another seed found one lower by over 0.1 eV for 29 (18%), by 1.12 eV at most, and only a higher one for 25. It found one for 1 of the 2 that had none.", "In 14 random cases with no spin in the narrower cells, VASP's r²SCAN+rVV10 gave the saddles' heights over their two ends within 0.008 eV of this program's on average (1.0% of their mean size), and 0.04 eV at worst."], "search": "The learned potential PET-MAD relaxed 120 starts, and then 64 changes to the lowest. Some were set aside, as it bonded to a spectator (9 starts); it broke up (2 starts); one of the slab's atoms left its site (2 starts). Another learned potential relaxed the lowest again. DFT relaxed 5 of the proposed structures.", "reaction": "HF(g) → HF*", "its_energy_eV": {"covered": {"rev-vdW-DF2": -0.22, "r²SCAN+rVV10": -0.29, "optB88-vdW": -0.27, "RPBE": 0.0, "range": "0.29 eV, 149% of their mean size (0.07 eV without RPBE)", "signs": "too near zero to tell"}, "clean": {"rev-vdW-DF2": -0.25, "r²SCAN+rVV10": -0.31, "optB88-vdW": -0.26, "RPBE": -0.01}}, "rise_from_the_clean_face_eV": {"rev-vdW-DF2": 0.02, "r²SCAN+rVV10": 0.02, "optB88-vdW": -0.01, "RPBE": 0.01, "range": "0.03 eV, of values near zero (0.03 eV without RPBE)", "signs": "too near zero to tell"}, "in_rev-vdW-DF2": {"bonded": "it lies clear of the slab", "bonded_on_the_clean_face": "no bond to the slab", "bonds_to_the_slab_Å": "none, and the nearest contact is 2.96 Å", "own_bonds_Å": {"F1–H2": 0.94}, "bader_charge_e": -0.01, "bader_charges_e": {"F1": -0.72, "H2": 0.71}, "work_function_eV": {"the_layer_alone": 6.33, "with_it": 6.43}, "wavenumbers_cm-1": "39 58 135 428 483 3767", "to_the_nearest_spectators_Å": ["H2–F(l) 1.84", "F1–F(l) 2.94", "H2–F(l) 3.04"], "structure_Å": "F1 0.00 0.00 2.27; H2 0.87 0.33 2.13; F(l) 2.27 0.70 1.00; F(l) -2.40 -1.09 0.98; F(l) 1.33 3.20 1.27"}, "notes_on_the_results": {"doubts": ["HF*, with the layer, moves an atom of the slab by about 1.17 Å, so it doesn't simply lie on the face as that was cut."]}, "run_times": ["a search for a fragment's layers with the learned potential PET-MAD (104 atoms): 5,550 s on 16 vCPUs (AMD EPYC).", "anneals by molecular dynamics, and relaxations with a learned potential, and not DFT (92 atoms): 136 s on one shared H100.", "relaxations with a learned potential, and not DFT, 2 runs (92 to 94 atoms): 2 s each on one shared H100.", "rev-vdW-DF2 relaxation of a slab in our DFT code, 10 runs (92 to 94 atoms): 47 to 269 s each on 16 vCPUs (AMD EPYC, Intel Xeon).", "rev-vdW-DF2 single point on a slab in our DFT code, with a search for lower electronic states, 5 runs (92 to 94 atoms): 34 to 680 s each on 16 vCPUs (AMD EPYC, Intel Xeon).", "a search for a fragment's poses with the learned potential PET-MAD (74 atoms): 252 s on 16 vCPUs (AMD EPYC).", "a search for a fragment's poses among spectators with the learned potential PET-MAD (94 atoms): 1,359 s on 16 vCPUs (Intel Xeon).", "r²SCAN+rVV10 single point on a slab in our DFT code, with a search for lower electronic states, 3 runs (92 to 94 atoms): 311 to 704 s each on 16 vCPUs (Intel Xeon).", "optB88-vdW single point on a slab in our DFT code, with a search for lower electronic states, 3 runs (92 to 94 atoms): 49 to 87 s each on 16 vCPUs (AMD EPYC, Intel Xeon).", "RPBE single point on a slab in our DFT code, with a search for lower electronic states, 3 runs (92 to 94 atoms): 63 to 122 s each on 16 vCPUs (AMD EPYC, Intel Xeon).", "rev-vdW-DF2 force constants of an adsorbate by finite differences in our DFT code (94 atoms): 257 s on 16 vCPUs (Intel Xeon)."]}